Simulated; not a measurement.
{"formula": "Ti3TaW", "space_group": "C2/m", "property": "plasma frequency and Fermi velocity", "method": {"name": "r²SCAN", "program": "The DFT code and BoltzTraP2 26.3.1", "known_error": "In our tests on 28 metals, its plasma frequencies missed the measured ones by 13% in the median and were mostly too high, most of all in the magnets Fe and FeSn, at 1.7 and 2.6 times the measured."}, "notes": ["BoltzTraP2 interpolated the bands from 7641 irreducible k-points. The sums over the Fermi surface are at 300 K, without spin–orbit coupling. The plasma frequency is Drude's, unscreened. All electrons are taken to have one mean free path λ, which isn't calculated. Correlations that make electrons heavier are left out."], "structure": {"cell": {"a": 9.74, "b": 4.561, "c": 7.974, "beta": 106.95}, "sites": [["Ti", "4i", 0.1413, 0, 0.0764], ["Ti", "4i", 0.2347, 0, 0.7676], ["Ti", "4i", 0.3426, 0, 0.4554], ["Ta", "4i", 0.454, 0, 0.1573], ["W", "4i", 0.0478, 0, 0.3604]], "relaxed_in": "r²SCAN", "starting_structure": "a calculated one from the Alexandria database"}, "values": {"plasma_frequency_eV": 2.95, "rms_fermi_velocity_1e5_m_per_s": 2.21, "resistivity_times_mean_free_path_1e-16_ohm_m2": 13.8, "lowest_plasma_frequency_eV": 2.76, "highest_plasma_frequency_eV": 3.16, "resistivity_times_mean_free_path_along_best_axis_1e-16_ohm_m2": 12.7, "resistivity_times_mean_free_path_along_worst_axis_1e-16_ohm_m2": 15.3}, "ground_state": {"method": "r²SCAN", "program": "dft", "energy_above_hull_meV_per_atom": 63, "magnetic_order": "none"}, "notes_on_the_results": {"notes": ["The plasma frequency is 3.16 eV at 15° from c, 2.93 along b and 2.76 at 15° from the normal to the bc plane, with a root mean square of 2.95. On their own k-mesh, these sums have 1.16 states per eV and atom at the Fermi level.", "The resistivity times λ is 12.7 × 10⁻¹⁶ Ω m² at 2° from the normal to the ab plane, 13.7 along b and 15.3 at 2° from a, with a harmonic mean of 13.8."]}, "run_times": {"this_property": ["r²SCAN single point with band energies, 15 runs (10 atoms, 288 k-points): from 8 s (bands at 113 k-points) to 38 s (bands at 1,273 k-points) on 16 vCPUs (AMD EPYC), summing to 5.9 min.", "BoltzTraP2, band interpolation and Boltzmann transport, 4 runs (10 atoms, 11 bands): from 5 s (852 irreducible k-points) to 23 s (2,620 irreducible k-points) on 4 vCPUs (AMD EPYC), summing to 40 s.", "BoltzTraP2, band interpolation and Boltzmann transport (10 atoms, 11 bands, 7,641 irreducible k-points): 2.7 min on 32 vCPUs (AMD EPYC).", "Together these used 3.1 vCPU-hours."]}}